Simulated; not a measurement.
{"formula": "AgGaI4", "space_group": "I-4", "property": "Bader charges", "method": {"name": "r²SCAN+rVV10, with Bader's analysis of the density", "program": "our DFT code", "known_error": "In our tests on over 100 crystals, our DFT code's and VASP's mean charges of an element differed by 0.01 e in the median, and by about 0.3 e at most, in perchlorates, where our DFT code's match a calculation with all the electrons."}, "notes": ["A Bader charge is not an oxidation state: in a salt it's usually smaller, and in an alloy it also counts how the atoms share the space.", "Our own script averages the atoms' charges, and gives any maximum of the density on a bond between two like atoms of a non-metal or metalloid to those atoms.", "The values leave out spin–orbit coupling.", "The remaining notes are on the crystal's structure and ground state.", "r²SCAN+rVV10 puts Cu's and Ag's filled d levels too high, so such a compound's gap is typically 1 to 2 eV too narrow, and can close.", "With spin–orbit coupling a gap in r²SCAN+rVV10 is usually too narrow, so it needn't be nearer the real one than the gap without."], "values": {"mean_charges_e": {"Ag": 0.33, "Ga": 1.04, "I": -0.34}, "mean_basin_volumes_Å3": {"Ag": 25.2, "Ga": 15.4, "I": 47.3}}, "structure": {"cell": {"a": 6.291, "c": 11.616}, "sites": [["Ag", "2a", 0, 0, 0], ["Ga", "2c", 0, 0.5, 0.25], ["I", "8g", 0.2198, 0.2409, 0.3727]], "relaxed_in": "r²SCAN+rVV10", "starting_structure": "a calculated one, made by putting other elements into a structure from the Materials Project or the Crystallography Open Database and relaxing it with the learned potential PET-OMat"}, "ground_state": {"method": "r²SCAN+rVV10", "program": "our DFT code", "energy_above_hull_meV_per_atom": 0, "magnetic_order": "none"}, "run_times": {"this_property": ["Our DFT code, r²SCAN+rVV10 single point with Bader charges (6 atoms, 200 k-points): 35 s on 4 vCPUs (AMD EPYC)."]}}